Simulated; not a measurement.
{"material": "amorphous SiO₂/largely crystalline HfO₂ with an oxide layer of U, at 10.9×10¹⁴ cations/cm²", "family": "thinner and thicker dipole layers between amorphous silica and largely crystalline hafnia", "design": {"dopant": "U", "codopant": null, "share": 50, "cations": 12}, "added_cations_1e14_per_cm2": {"U": 10.88}, "method": "Learned potentials made this structure. NEP89 quenched the two films, and PET-MAD relaxed them, and then, with every mass set to 25 u, melted the middle of the stack at 5000 K, held it at 3200 K for 4.5 ps, cooled it to 1400 K in 9 ps and then to 100 K, and relaxed it. r²SCAN at 500 eV (PAW, Γ point, dipole correction) then relaxed it for up to 12 steps, towards 0.12 eV/Å. Atoms tagged 0 stayed where the potentials put them, and those tagged 2 moved as one body. The undoped stacks' and crystalline oxides' values were calculated beforehand in the DFT code, with the same PAW files. A threshold shift is the vacuum step of a blank, which is the same stack with a layer of HfO₂, less this stack's. The blank's layer has as many cations as this one. What HSE06 adds to the blank is taken from a blank with eight. No cell was tested for whether bonds still join the silica to the hafnia.", "check_against_measurements": "At this dose the method failed its check. With La, Al and Y, mean shifts from the blank were 0.37 V off, where predicting no shift gives 0.29, though the three came out in the measured order. From the stack with no layer, which wasn't the check's zero, they were 0.20 V off. The measured values were interpolated or scaled from other doses, and the other elements and quantities are unchecked at this one. No measured shift was compared for U.", "limits": "There is no silicon channel, gate metal or fixed charge, and the layer was put at the interface by hand. The potentials have no explicit long-range electrostatics. PET-MAD's energies favour large dipoles more than r²SCAN's do, so it probably exaggerates differences between layers. The slab's free faces can set its gap. The melt's height is fixed by an assumed volume for each oxide, which the added thickness mostly repeats.", "note": "This is one small glass. Its step scatters from glass to glass by 0.6 to 1.2 V, depending on the layer, so only the mean of many is a prediction. A state's shares are as the DFT code divides it among the atoms, and another division would give other shares.", "zero_of_the_shifts": "The blank only adds HfO₂ to HfO₂, which should shift nothing, yet its vacuum step lies 0.41 ± 0.05 V from that of the stack with no layer, for an unknown cause. So the zero of these shifts is unsure by about that much, and those from the blank were mostly more negative than the measured ones. This layer's mean shift is negative from the blank and positive from the stack with no layer, so the calculation doesn't show which way it moves a threshold.", "threshold_shift_of_all_cells_V": {"mean": -0.301, "standard_error": 0.068, "cells": 117, "mean_from_the_stack_with_no_layer": 0.096}, "r2SCAN": {"vacuum_step_hafnia_less_silica_eV": -1.919, "slab_gap_eV": 1.718, "highest_filled_state_shares": {"O": 0.75, "Si": 0.0, "Hf": 0.01, "U": 0.24}, "lowest_empty_state_shares": {"O": 0.09, "Si": 0.0, "Hf": 0.0, "U": 0.91}, "threshold_shift_V": -0.152, "largest_force_left_eV_per_angstrom": 0.067, "dopants": {"U": {"effective_coordination_number": 3.88, "oxygen_bond_angstrom": 1.967, "share_of_its_oxygens_on_Si": 0.14, "share_of_its_oxygens_on_Hf": 0.53}}, "Si_O_Si_bridges": 44, "oxygens_on_one_Si": 8, "O_O_bonds": 0}, "structure_from_the_learned_potentials": {"cell_angstrom": [10.5, 10.5, 33.0], "elements": "O O O Si O O Si Si O O O O O O Si O O Si Si O O O Si O O Si Si Si Si O O O Si Si O O O O O O O O O Si O Si O O O O O O Si Si Si O Si O Si O Si O O Si O Si Si O O O O O O O Hf Hf O O O Hf O O O Hf O Hf Hf O O O O Hf O Hf O O Hf O Hf O Hf O O Hf O Hf O O O O O O Hf O O O O Hf Hf Hf O O O O O Hf O Hf O O O Hf Hf Hf O O Hf O Hf O O O O O O O O O O O O O O O O O U O U U U O U U O O O O U U O O O O O O U O U O U O O O O U O O O O O O", "tags": "010101000100110001111001111100000010100001110011001100111000000011110011212111122111122221111111211112222122122221112211222111121211211221221121111111111111111111111111111111111111111111111111", "positions_angstrom": [[1.491, 1.993, 8.981], [2.185, 4.332, 10.23], [9.067, 2.102, 5.475], [4.948, 10.035, 13.047], [9.126, 8.83, 7.633], [3.202, 0.817, 18.416], [10.117, 4.784, 8.357], [3.852, 3.66, 6.644], [1.049, 8.034, 7.699], [5.046, 8.559, 10.216], [8.272, 7.332, 5.632], [5.706, 0.946, 8.202], [7.318, 2.215, 9.843], [0.254, 10.209, 8.902], [5.2, 6.271, 7.259], [8.322, 10.027, 5.437], [3.523, 3.583, 8.204], [0.897, 0.773, 9.899], [4.39, 2.537, 12.119], [0.598, 3.584, 12.177], [7.456, 7.543, 10.793], [2.605, 4.09, 5.732], [10.39, 8.672, 8.635], [2.114, 0.059, 10.709], [3.588, 3.457, 13.168], [7.235, 3.269, 11.089], [6.524, 8.868, 10.746], [0.855, 4.694, 11.026], [1.323, 4.971, 6.106], [8.034, 4.657, 5.829], [4.728, 7.453, 6.253], [4.507, 6.543, 8.706], [7.152, 0.854, 8.953], [3.943, 8.838, 6.549], [2.575, 7.603, 10.243], [4.949, 4.838, 6.554], [10.134, 4.722, 9.95], [9.481, 3.463, 7.653], [6.614, 1.457, 5.756], [8.233, 0.871, 7.734], [0.058, 4.29, 5.367], [7.245, 10.016, 9.855], [6.486, 4.748, 17.713], [3.877, 7.889, 9.352], [1.112, 4.947, 7.734], [1.286, 8.006, 6.087], [10.279, 1.242, 10.951], [4.772, 1.133, 12.885], [4.82, 10.1, 6.122], [6.773, 6.34, 7.52], [9.81, 3.934, 14.515], [10.416, 7.812, 10.0], [9.26, 3.594, 6.036], [5.319, 1.043, 6.612], [2.737, 2.999, 9.49], [7.924, 5.912, 15.382], [2.027, 10.047, 12.262], [9.29, 6.03, 7.717], [9.034, 8.709, 6.008], [0.013, 8.662, 5.359], [8.076, 6.075, 6.636], [2.578, 8.879, 5.698], [1.52, 6.485, 5.609], [8.101, 0.973, 6.111], [6.238, 9.437, 12.246], [1.165, 7.598, 11.042], [7.585, 6.161, 11.663], [4.5, 6.54, 14.712], [3.565, 8.89, 8.128], [4.25, 2.17, 6.216], [5.845, 3.785, 20.162], [5.586, 1.296, 18.595], [6.864, 5.399, 26.935], [2.123, 4.072, 23.596], [4.151, 5.636, 27.035], [2.051, 7.736, 22.507], [2.352, 1.201, 23.424], [0.45, 7.305, 23.828], [7.528, 4.15, 23.896], [4.268, 1.733, 27.074], [8.175, 0.284, 27.077], [1.438, 8.046, 16.522], [2.899, 6.877, 24.18], [1.18, 4.137, 21.656], [5.884, 0.186, 23.538], [6.933, 7.326, 26.248], [1.369, 3.592, 25.466], [5.23, 7.349, 27.468], [10.449, 3.516, 27.054], [2.647, 6.014, 21.739], [4.761, 6.631, 19.181], [3.826, 5.17, 23.409], [0.891, 3.026, 20.028], [9.5, 8.724, 23.352], [6.458, 7.942, 16.494], [4.363, 1.135, 21.27], [9.526, 9.106, 26.87], [10.456, 5.065, 25.01], [7.505, 0.396, 20.735], [10.488, 5.703, 21.58], [9.454, 1.404, 23.03], [7.992, 8.084, 27.641], [8.278, 6.209, 25.104], [9.142, 5.136, 26.629], [5.659, 1.982, 25.641], [8.828, 6.291, 20.391], [2.682, 2.142, 25.993], [4.862, 5.423, 25.22], [10.118, 3.335, 22.677], [2.297, 5.048, 26.472], [2.946, 0.025, 27.234], [8.451, 9.039, 25.16], [6.353, 3.904, 25.487], [10.348, 5.849, 16.623], [3.375, 9.806, 24.887], [0.156, 10.361, 23.738], [10.225, 6.796, 27.114], [4.141, 8.962, 26.704], [3.831, 10.013, 20.033], [6.486, 3.682, 22.11], [4.599, 3.683, 27.549], [5.459, 0.043, 27.195], [7.986, 3.323, 26.533], [9.329, 4.683, 19.192], [3.244, 3.697, 21.073], [9.12, 5.378, 23.293], [3.373, 9.175, 21.961], [9.353, 1.828, 26.411], [0.786, 3.496, 17.469], [0.174, 0.378, 27.022], [8.388, 10.055, 22.361], [8.586, 5.167, 17.29], [6.795, 0.143, 25.569], [9.588, 2.565, 19.051], [3.93, 3.605, 18.437], [2.845, 7.376, 26.93], [1.655, 0.246, 25.501], [10.139, 7.542, 14.331], [1.261, 6.853, 25.723], [5.766, 8.797, 25.301], [8.278, 1.334, 24.694], [1.821, 0.403, 20.525], [0.803, 8.822, 25.837], [0.248, 1.975, 24.924], [0.298, 1.013, 18.275], [5.879, 1.388, 16.114], [1.81, 5.105, 14.457], [1.09, 8.71, 12.194], [3.494, 9.451, 12.65], [4.909, 9.292, 18.172], [5.117, 3.965, 15.607], [8.939, 5.935, 12.479], [2.347, 8.699, 19.307], [7.327, 4.872, 10.702], [8.005, 9.646, 19.162], [3.654, 2.311, 10.659], [4.106, 5.075, 20.065], [9.163, 0.744, 13.82], [0.489, 9.783, 19.798], [1.57, 6.861, 17.815], [6.294, 7.187, 14.77], [10.315, 8.072, 19.076], [6.199, 2.938, 18.096], [3.448, 4.468, 15.088], [2.917, 9.936, 16.022], [1.025, 6.136, 11.739], [2.931, 5.6, 16.812], [8.364, 2.894, 12.172], [10.031, 5.773, 14.348], [6.5, 8.248, 18.923], [0.429, 8.661, 21.633], [8.089, 6.789, 18.413], [1.858, 5.692, 19.258], [5.82, 9.656, 20.512], [6.46, 6.43, 12.883], [7.049, 7.345, 20.529], [10.1, 1.989, 12.939], [8.406, 3.111, 17.365], [4.091, 0.618, 23.188], [9.656, 0.953, 20.716], [2.091, 2.365, 18.083], [7.728, 2.062, 19.533], [3.061, 2.233, 16.165], [8.012, 4.87, 21.536], [8.622, 7.139, 22.466], [4.397, 0.343, 16.242], [5.024, 3.409, 23.567], [5.792, 3.217, 11.782], [5.291, 9.554, 14.561], [5.181, 5.484, 21.979], [7.516, 1.966, 22.129], [1.424, 0.733, 13.168]]}, "structure_after_r2SCAN": {"cell_angstrom": [10.5, 10.5, 33.0], "elements": "O O O Si O O Si Si O O O O O O Si O O Si Si O O O Si O O Si Si Si Si O O O Si Si O O O O O O O O O Si O Si O O O O O O Si Si Si O Si O Si O Si O O Si O Si Si O O O O O O O Hf Hf O O O Hf O O O Hf O Hf Hf O O O O Hf O Hf O O Hf O Hf O Hf O O Hf O Hf O O O O O O Hf O O O O Hf Hf Hf O O O O O Hf O Hf O O O Hf Hf Hf O O Hf O Hf O O O O O O O O O O O O O O O O O U O U U U O U U O O O O U U O O O O O O U O U O U O O O O U O O O O O O", "tags": "010101000100110001111001111100000010100001110011001100111000000011110011212111122111122221111111211112222122122221112211222111121211211221221121111111111111111111111111111111111111111111111111", "positions_angstrom": [[1.491, 1.993, 8.981], [2.154, 4.301, 10.262], [9.067, 2.102, 5.475], [4.931, 10.035, 12.995], [9.126, 8.83, 7.633], [2.94, 0.56, 18.299], [10.117, 4.784, 8.357], [3.852, 3.66, 6.644], [1.049, 8.034, 7.699], [5.021, 8.573, 10.213], [8.272, 7.332, 5.632], [5.706, 0.946, 8.202], [7.284, 2.218, 9.832], [0.228, 10.211, 8.921], [5.2, 6.271, 7.259], [8.322, 10.027, 5.437], [3.523, 3.583, 8.204], [0.883, 0.786, 9.888], [4.386, 2.545, 12.112], [0.507, 3.652, 12.249], [7.433, 7.544, 10.728], [2.605, 4.09, 5.732], [10.39, 8.672, 8.635], [2.086, 0.072, 10.708], [3.586, 3.391, 13.229], [7.195, 3.28, 11.054], [6.506, 8.868, 10.718], [0.82, 4.682, 11.042], [1.323, 4.971, 6.106], [8.034, 4.657, 5.829], [4.728, 7.453, 6.253], [4.507, 6.543, 8.706], [7.152, 0.854, 8.953], [3.943, 8.838, 6.549], [2.562, 7.593, 10.243], [4.949, 4.838, 6.554], [10.116, 4.713, 9.953], [9.481, 3.463, 7.653], [6.614, 1.457, 5.756], [8.233, 0.871, 7.734], [0.058, 4.29, 5.367], [7.244, 10.027, 9.866], [6.291, 4.672, 17.72], [3.862, 7.884, 9.345], [1.112, 4.947, 7.734], [1.286, 8.006, 6.087], [10.272, 1.31, 10.937], [4.826, 1.126, 12.81], [4.82, 10.1, 6.122], [6.773, 6.34, 7.52], [9.566, 3.843, 14.528], [10.401, 7.803, 9.995], [9.26, 3.594, 6.036], [5.319, 1.043, 6.612], [2.731, 2.999, 9.487], [7.755, 5.948, 15.277], [1.983, 10.047, 12.248], [9.29, 6.03, 7.717], [9.034, 8.709, 6.008], [0.013, 8.662, 5.359], [8.076, 6.075, 6.636], [2.578, 8.879, 5.698], [1.52, 6.485, 5.609], [8.101, 0.973, 6.111], [6.226, 9.386, 12.243], [1.146, 7.587, 11.033], [7.516, 6.164, 11.588], [4.444, 6.306, 14.618], [3.565, 8.89, 8.128], [4.25, 2.17, 6.216], [5.583, 3.665, 20.068], [5.296, 1.224, 18.579], [6.571, 5.371, 26.847], [1.863, 4.053, 23.508], [3.859, 5.608, 26.947], [1.79, 7.674, 22.424], [2.067, 1.199, 23.292], [0.178, 7.276, 23.728], [7.262, 4.116, 23.82], [3.976, 1.705, 26.986], [7.883, 0.256, 26.989], [0.769, 8.27, 16.935], [2.636, 6.865, 24.079], [0.928, 4.072, 21.565], [5.592, 0.178, 23.436], [6.641, 7.298, 26.161], [1.077, 3.564, 25.378], [4.938, 7.321, 27.38], [10.157, 3.488, 26.966], [2.426, 5.971, 21.651], [4.493, 6.598, 19.122], [3.571, 5.126, 23.316], [0.612, 2.92, 19.952], [9.211, 8.7, 23.296], [6.11, 7.754, 16.352], [4.104, 1.022, 21.155], [9.234, 9.078, 26.782], [10.171, 5.038, 24.917], [7.205, 0.315, 20.678], [10.286, 5.662, 21.511], [9.172, 1.38, 22.978], [7.7, 8.056, 27.554], [7.986, 6.181, 25.016], [8.849, 5.108, 26.541], [5.366, 1.955, 25.554], [8.675, 6.261, 20.269], [2.39, 2.115, 25.905], [4.569, 5.395, 25.132], [9.871, 3.28, 22.576], [2.005, 5.021, 26.384], [2.654, -0.003, 27.146], [8.158, 9.012, 25.072], [6.061, 3.877, 25.399], [10.141, 5.754, 16.585], [3.108, 9.835, 24.786], [-0.138, 10.335, 23.702], [9.932, 6.768, 27.027], [3.849, 8.935, 26.616], [3.552, 9.896, 19.997], [6.277, 3.667, 22.021], [4.306, 3.655, 27.461], [5.167, 0.016, 27.107], [7.694, 3.295, 26.445], [9.095, 4.622, 19.075], [2.979, 3.619, 20.977], [8.851, 5.36, 23.202], [3.112, 9.161, 21.934], [9.06, 1.8, 26.324], [0.57, 3.3, 17.386], [-0.119, 0.35, 26.934], [8.103, 10.022, 22.3], [8.338, 5.108, 17.185], [6.503, 0.115, 25.481], [9.352, 2.499, 18.922], [3.662, 3.538, 18.304], [2.552, 7.348, 26.842], [1.363, 0.219, 25.413], [10.318, 7.373, 14.32], [0.969, 6.826, 25.635], [5.474, 8.769, 25.213], [7.976, 1.318, 24.609], [1.561, 0.325, 20.378], [0.511, 8.794, 25.75], [-0.045, 1.955, 24.833], [0.039, 0.882, 18.208], [5.618, 1.254, 16.11], [1.692, 4.924, 14.407], [1.067, 8.704, 12.182], [3.461, 9.483, 12.633], [4.686, 9.162, 18.097], [4.915, 3.828, 15.739], [8.82, 5.995, 12.49], [2.025, 8.559, 19.368], [7.325, 4.866, 10.636], [7.826, 9.506, 19.196], [3.646, 2.314, 10.662], [3.855, 4.986, 19.958], [9.056, 0.673, 13.7], [0.145, 9.692, 19.756], [1.252, 6.828, 17.862], [6.166, 7.174, 14.595], [10.066, 7.672, 19.333], [5.982, 2.832, 18.02], [3.297, 4.386, 15.143], [2.805, 9.588, 15.928], [0.988, 6.133, 11.74], [2.648, 5.794, 16.701], [8.315, 2.869, 12.139], [9.968, 5.645, 14.298], [6.254, 8.105, 18.884], [0.183, 8.778, 21.612], [7.85, 6.772, 18.27], [1.703, 5.497, 19.184], [5.573, 9.495, 20.439], [6.304, 6.406, 12.735], [6.786, 7.139, 20.434], [10.021, 1.964, 12.925], [8.171, 3.046, 17.244], [3.814, 0.649, 23.122], [9.401, 0.821, 20.615], [1.872, 2.188, 18.077], [7.497, 1.951, 19.406], [2.796, 2.001, 16.19], [7.811, 4.808, 21.462], [8.412, 7.12, 22.327], [4.184, 0.128, 16.239], [4.757, 3.361, 23.468], [5.762, 3.283, 11.77], [5.217, 9.516, 14.514], [4.928, 5.403, 21.854], [7.281, 1.931, 22.002], [1.347, 0.716, 13.16]]}, "run_times": ["melt and quench of 2 cells with the learned potential PET-MAD, 64 runs (192 atoms): 3,184 to 7,906 s each on 4 vCPUs (AMD EPYC, Intel Xeon).", "r²SCAN relaxation, 128 runs (192 atoms): 1,016 to 10,690 s each on 16 vCPUs (AMD EPYC, Intel Xeon).", "HSE06 single point, 4 runs (192 atoms): 844 to 1,442 s each on 16 vCPUs (AMD EPYC)."]}